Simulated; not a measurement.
{"formula": "Y6GeSi2Te3", "space_group": "C2/m", "property": "Bader charges", "method": {"name": "r²SCAN+rVV10, with Bader's analysis of the density", "program": "our DFT code", "known_error": "In our tests on over 100 crystals, our DFT code's and VASP's mean charges of an element differed by 0.01 e in the median, and by about 0.3 e at most, in perchlorates, where our DFT code's match a calculation with all the electrons."}, "notes": ["A Bader charge is not an oxidation state: in a salt it's usually smaller, and in an alloy it also counts how the atoms share the space.", "Our own script averages the atoms' charges, and gives any maximum of the density on a bond between two like atoms of a non-metal or metalloid to those atoms.", "Electrons between the atoms, as in an electride, count as an atom's unless the density has a maximum there.", "The values leave out spin–orbit coupling."], "structure": {"cell": {"a": 7.314, "b": 12.669, "c": 7.484, "beta": 109}, "sites": [["Y", "4i", 0.2612, 0, 0.7812], ["Y", "8j", 0.24, 0.167, 0.2189], ["Ge", "2a", 0, 0, 0], ["Si", "4g", 0, 0.3333, 0], ["Te", "2d", 0, 0.5, 0.5], ["Te", "4h", 0, 0.1665, 0.5]], "relaxed_in": "r²SCAN+rVV10", "starting_structure": "a calculated one from the Alexandria database"}, "values": {"mean_charges_e": {"Y": 1.73, "Ge": -2.06, "Si": -2.09, "Te": -1.38}, "mean_basin_volumes_Å3": {"Y": 16.5, "Ge": 35.6, "Si": 35.5, "Te": 40.6}}, "ground_state": {"method": "r²SCAN+rVV10", "program": "our DFT code", "energy_above_hull_meV_per_atom": 11, "magnetic_order": "none"}, "run_times": {"this_property": ["Our DFT code, r²SCAN+rVV10 single point with Bader charges (12 atoms, 288 k-points): 19 s on 16 vCPUs (AMD EPYC)."]}}